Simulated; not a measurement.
{"series": "Loss of a proton from As(III) with 1 × L, at a net charge of 0", "what_changes": "the ligand L", "about": "These values are gathered from the members' own records, and the series may have further members that aren't given here. A pair of members is compared in the methods that have both. The methods disagree on it if two put it in opposite orders, each by more than any stated margin, and it's otherwise too close to tell if one is within that margin. Signs are counted likewise. A percentage is null where the mean size is within the margin. Agreement between methods doesn't show that they're right.", "quantities": [{"quantity": "pKa, with 12 outer waters", "methods_and_checks": ["Single points in def2-TZVPD and SMD water, with any CCSD(T) in a local approximation (DLPNO) and near its basis limit, on B3LYP-D4's structures and vibrations of the lowest forms that a learned potential proposed, at 25 °C. Any CCSD(T) has ωB97M-V's outer waters. All methods share their arrangements, which scatter by about 6 kJ/mol a solute, so small differences between members may be chance. Against 183 pKa values of complexes and oxoacids that were measured, or follow from measured constants, ωB97M-V's values with 12 outer waters were 1.6 powers of ten off on average (26% of their mean size), with a mean error of −0.3. The other methods' average misses were: PBE0-D3(BJ) 2.2, r²SCAN-D4 2.6, CCSD(T) 2.1 (on 81). Between like-charged cases that differ only in the ion or the ligand, the 1548 changes were off by 55% of their measured mean size, and 90% of the 1221 of a power of ten or more had the right sign. Within one oxidation state, the 563 changes were off by 80% of their measured mean size, and 85% of the 362 of a power of ten or more had the right sign. The check of ωB97M-V, whose marks were 2 powers of ten, 50% and 85%, was missed. "], "members": [{"member": "L-tartrate", "note": "[As(C₄H₄O₆)(OH)] ⇌ [As(C₄H₃O₆)(OH)]⁻ + H⁺.", "ωB97M-V": 4.8, "PBE0-D3(BJ)": 3.5, "r²SCAN-D4": 3.8, "CCSD(T)": 5.4}, {"member": "acetate", "note": "[As(C₂H₃O₂)(OH)₂] ⇌ [AsO(C₂H₃O₂)(OH)]⁻ + H⁺.", "ωB97M-V": 8.5, "PBE0-D3(BJ)": 7.7, "r²SCAN-D4": 6.5, "CCSD(T)": 7.9}, {"member": "catecholate", "note": "[As(C₆H₄O₂)(OH)] ⇌ [AsO(C₆H₄O₂)]⁻ + H⁺.", "ωB97M-V": 6.2, "PBE0-D3(BJ)": 4.7, "r²SCAN-D4": 3.6, "CCSD(T)": 5.1}, {"member": "chloride", "note": "[AsCl(OH)₂] ⇌ [AsOCl(OH)]⁻ + H⁺.", "ωB97M-V": 7.0, "PBE0-D3(BJ)": 5.9, "r²SCAN-D4": 5.2, "CCSD(T)": 6.2}, {"member": "malonate", "note": "[As(C₃H₃O₄)(OH)₂] ⇌ [As(C₃H₂O₄)(OH)₂]⁻ + H⁺.", "ωB97M-V": 1.9, "PBE0-D3(BJ)": 0.9, "r²SCAN-D4": 0.4}, {"member": "oxalate", "note": "[As(C₂O₄)(OH)(H₂O)] ⇌ [As(C₂O₄)(OH)₂]⁻ + H⁺.", "ωB97M-V": -2.2, "PBE0-D3(BJ)": -3.8, "r²SCAN-D4": -4.1}, {"member": "phosphate", "note": "[As(H₂PO₄)(OH)₂] ⇌ [As(HPO₄)(OH)₂]⁻ + H⁺.", "ωB97M-V": -0.1, "PBE0-D3(BJ)": -0.1, "r²SCAN-D4": -1.3, "CCSD(T)": 0.3}, {"member": "silicate", "note": "[As(H₃SiO₄)(OH)₂] ⇌ [As(H₂SiO₄)(OH)₂]⁻ + H⁺.", "ωB97M-V": 9.3, "PBE0-D3(BJ)": 8.1, "r²SCAN-D4": 7.2, "CCSD(T)": 9.8}], "agreement": {"margin": 0.5, "all methods": {"on_each_member's_sign": {"agree": 6, "disagree": 0, "too_close_to_tell": 2}, "on_each_pair's_order": {"agree": 26, "disagree": 0, "too_close_to_tell": 2}}, "PBE0-D3(BJ) against ωB97M-V": {"on_each_member's_sign": {"agree": 7, "disagree": 0, "too_close_to_tell": 1}, "on_each_pair's_order": {"agree": 27, "disagree": 0, "too_close_to_tell": 1}, "mean_difference": -1.06, "mean_absolute_difference_as_percent_of_the_mean_size": 21.2, "mean_absolute_difference_in_changes_between_members_as_percent_of_their_mean_size": 11.2}, "r²SCAN-D4 against ωB97M-V": {"on_each_member's_sign": {"agree": 6, "disagree": 0, "too_close_to_tell": 2}, "on_each_pair's_order": {"agree": 27, "disagree": 0, "too_close_to_tell": 1}, "mean_difference": -1.76, "mean_absolute_difference_as_percent_of_the_mean_size": 35.2, "mean_absolute_difference_in_changes_between_members_as_percent_of_their_mean_size": 12.3}, "CCSD(T) against ωB97M-V": {"on_each_member's_sign": {"agree": 5, "disagree": 0, "too_close_to_tell": 1}, "on_each_pair's_order": {"agree": 14, "disagree": 0, "too_close_to_tell": 1}, "mean_difference": -0.167, "mean_absolute_difference_as_percent_of_the_mean_size": 11.1, "mean_absolute_difference_in_changes_between_members_as_percent_of_their_mean_size": 22.8}}}, {"quantity": "pKa, with no outer waters", "methods_and_checks": ["Single points in def2-TZVPD and SMD water, with any CCSD(T) in a local approximation (DLPNO) and near its basis limit, on B3LYP-D4's structures and vibrations of the lowest forms that a learned potential proposed, at 25 °C. Each species' form was chosen by ωB97M-V, allowing for outer waters, and so needn't be its lowest without them, or in another method. Against 184 pKa values of complexes and oxoacids that were measured, or follow from measured constants, ωB97M-V's values with no outer waters were 3.7 powers of ten off on average (61% of their mean size), with a mean error of −1.6. The other methods' average misses were: PBE0-D3(BJ) 3.7, r²SCAN-D4 3.6, LC-ωPBE-D3(BJ) 3.8, CCSD(T) 4.3 (on 98). Between like-charged cases that differ only in the ion or the ligand, the 1583 changes were off by 91% of their measured mean size, and 87% of the 1256 of a power of ten or more had the right sign. Within one oxidation state, the 564 changes were off by 118% of their measured mean size, and 85% of the 363 of a power of ten or more had the right sign. The check of ωB97M-V, whose marks were 2 powers of ten, 50% and 85%, was missed. "], "members": [{"member": "L-tartrate", "note": "[As(C₄H₄O₆)(OH)] ⇌ [As(C₄H₃O₆)(OH)]⁻ + H⁺.", "ωB97M-V": 1.4, "PBE0-D3(BJ)": 3.3, "r²SCAN-D4": 2.1, "LC-ωPBE-D3(BJ)": 3.7, "CCSD(T)": 3.7}, {"member": "acetate", "note": "[As(C₂H₃O₂)(OH)₂] ⇌ [AsO(C₂H₃O₂)(OH)]⁻ + H⁺.", "ωB97M-V": 10.1, "PBE0-D3(BJ)": 12.1, "r²SCAN-D4": 10.5, "LC-ωPBE-D3(BJ)": 12.6, "CCSD(T)": 11.1}, {"member": "catecholate", "note": "[As(C₆H₄O₂)(OH)] ⇌ [AsO(C₆H₄O₂)]⁻ + H⁺.", "ωB97M-V": 10.3, "PBE0-D3(BJ)": 12.0, "r²SCAN-D4": 10.2, "LC-ωPBE-D3(BJ)": 12.7, "CCSD(T)": 10.9}, {"member": "chloride", "note": "[AsCl(OH)₂] ⇌ [AsOCl(OH)]⁻ + H⁺.", "ωB97M-V": 7.7, "PBE0-D3(BJ)": 9.8, "r²SCAN-D4": 7.9, "LC-ωPBE-D3(BJ)": 10.6, "CCSD(T)": 8.5}, {"member": "glycinate", "note": "[As(C₂H₄NO₂)(OH)₂] + H₂O ⇌ [As(C₂H₄NO₂)(OH)₃]⁻ + H⁺.", "ωB97M-V": 7.6, "PBE0-D3(BJ)": 10.1, "r²SCAN-D4": 8.6, "LC-ωPBE-D3(BJ)": 10.5, "CCSD(T)": 10.5}, {"member": "malonate", "note": "[As(C₃H₃O₄)(OH)₂] ⇌ [As(C₃H₂O₄)(OH)₂]⁻ + H⁺.", "ωB97M-V": 5.3, "PBE0-D3(BJ)": 8.0, "r²SCAN-D4": 6.6, "LC-ωPBE-D3(BJ)": 8.2, "CCSD(T)": 8.0}, {"member": "oxalate", "note": "[As(C₂O₄)(OH)] + H₂O ⇌ [As(C₂O₄)(OH)₂]⁻ + H⁺.", "ωB97M-V": 1.6, "PBE0-D3(BJ)": 3.8, "r²SCAN-D4": 2.0, "LC-ωPBE-D3(BJ)": 4.4, "CCSD(T)": 5.4}, {"member": "phosphate", "note": "[As(H₂PO₄)(OH)₂] ⇌ [As(HPO₄)(OH)₂]⁻ + H⁺.", "ωB97M-V": 0.4, "PBE0-D3(BJ)": 2.8, "r²SCAN-D4": 1.6, "LC-ωPBE-D3(BJ)": 2.4, "CCSD(T)": 2.4}, {"member": "silicate", "note": "[As(H₃SiO₄)(OH)₂] ⇌ [As(H₂SiO₄)(OH)₂]⁻ + H⁺.", "ωB97M-V": 10.6, "PBE0-D3(BJ)": 12.6, "r²SCAN-D4": 11.2, "LC-ωPBE-D3(BJ)": 12.7, "CCSD(T)": 12.7}], "agreement": {"margin": 0.5, "all methods": {"on_each_member's_sign": {"agree": 8, "disagree": 0, "too_close_to_tell": 1}, "on_each_pair's_order": {"agree": 27, "disagree": 0, "too_close_to_tell": 9}}, "PBE0-D3(BJ) against ωB97M-V": {"on_each_member's_sign": {"agree": 8, "disagree": 0, "too_close_to_tell": 1}, "on_each_pair's_order": {"agree": 30, "disagree": 0, "too_close_to_tell": 6}, "mean_difference": 2.17, "mean_absolute_difference_as_percent_of_the_mean_size": 35.5, "mean_absolute_difference_in_changes_between_members_as_percent_of_their_mean_size": 7.8}, "r²SCAN-D4 against ωB97M-V": {"on_each_member's_sign": {"agree": 8, "disagree": 0, "too_close_to_tell": 1}, "on_each_pair's_order": {"agree": 29, "disagree": 0, "too_close_to_tell": 7}, "mean_difference": 0.633, "mean_absolute_difference_as_percent_of_the_mean_size": 10.7, "mean_absolute_difference_in_changes_between_members_as_percent_of_their_mean_size": 11.6}, "LC-ωPBE-D3(BJ) against ωB97M-V": {"on_each_member's_sign": {"agree": 8, "disagree": 0, "too_close_to_tell": 1}, "on_each_pair's_order": {"agree": 31, "disagree": 0, "too_close_to_tell": 5}, "mean_difference": 2.53, "mean_absolute_difference_as_percent_of_the_mean_size": 41.5, "mean_absolute_difference_in_changes_between_members_as_percent_of_their_mean_size": 8.7}, "CCSD(T) against ωB97M-V": {"on_each_member's_sign": {"agree": 8, "disagree": 0, "too_close_to_tell": 1}, "on_each_pair's_order": {"agree": 29, "disagree": 0, "too_close_to_tell": 7}, "mean_difference": 2.02, "mean_absolute_difference_as_percent_of_the_mean_size": 33.1, "mean_absolute_difference_in_changes_between_members_as_percent_of_their_mean_size": 26.2}}}]}